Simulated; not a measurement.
{"formula": "Zn2Ga10Sn", "space_group": "Fmmm", "property": "relaxed structure and formation energy", "method": {"name": "r²SCAN", "program": "dft", "known_error": "On alloys and other crystals with few anions or none in our tests, it missed measured formation enthalpies by 0.05 eV per atom and volumes by 1.5% on average. Its competing phases and elements may have used any of our builds. Put on one zero, their energies agreed within 0.13 meV per atom in nine of ten, but about one magnetic run in fifty ended in another state."}, "notes": ["The values with spin–orbit coupling rest on a further run, with no atom moved. All the others leave it out.", "The hull is built from a list of measured and predicted phases of these elements, in the same method. Most of those were relaxed by a learned potential and then loosely by DFT, which in a few left the potential's cell as it was.", "The states at the Fermi level are averaged over about 0.1 eV.", "A label such as Ga1 counts that element's sites, in the structure's order.", "The formation energy is relative to hcp Zn, α-Ga and grey Sn.", "Our list of phases has no other structure of this formula, so none was compared.", "r²SCAN puts grey tin, the reference for Sn, about 0.1 eV per atom too far below white tin, the metal (against the real difference in Mehl et al., arXiv:2010.07168). So a metal's formation energy can be about 0.1 eV too high for each Sn atom, as our fit to measured intermetallics also finds, with a wide scatter. That changes its energy above the hull only where elemental Sn is a competing phase."], "caution": "Some of these results are doubtful; see the notes after them.", "structure": {"cell": {"a": 5.044, "b": 11.743, "c": 16.417}, "sites": [["Zn", "8e", 0.25, 0.25, 0], ["Ga", "8d", 0.25, 0, 0.25], ["Ga", "16m", 0, 0.109, 0.3949], ["Ga", "16m", 0, 0.1824, 0.1749], ["Sn", "4a", 0, 0, 0]], "relaxed_in": "r²SCAN", "before_relaxation": {"source": "a calculated one from the Alexandria database", "space_group": "Fmmm", "cell": {"a": 5.706, "b": 13.25, "c": 13.359}, "sites": [["Zn", "8e", 0.25, 0.25, 0], ["Ga", "8d", 0.25, 0, 0.25], ["Ga", "16m", 0, 0.1073, 0.3957], ["Ga", "16m", 0, 0.1765, 0.1734], ["Sn", "4a", 0, 0, 0]]}}, "values": {"formation_energy_eV_per_atom": 0.165, "energy_above_hull_meV_per_atom": 165, "cohesive_energy_eV_per_atom": 2.5, "band_gap_eV": 0.0, "states_at_fermi_level_per_eV_per_atom": 0.37, "unenhanced_sommerfeld_coefficient_mJ_per_K2_per_mol_of_atoms": 0.88, "density_g_per_cm3": 6.47, "volume_Å3_per_atom": 18.7, "magnetic_order": "none", "formation_energy_with_spin_orbit_eV_per_atom": 0.166, "band_gap_with_spin_orbit_eV": 0.0, "states_at_fermi_level_with_spin_orbit_per_eV_per_atom": 0.37, "dimensions_of_bonding": 3, "is_polar": false, "nearest_neighbours_Å": {"Ga–Ga": 2.52, "Zn–Zn": 2.52, "Zn–Sn": 3.2}, "neighbours": {"Zn": "2 Zn at 2.52 Å, 8 Ga (4 at 2.70 and 4 at 3.24 Å) and 2 Sn at 3.20 Å [distorted icosahedron]", "Ga1": "10 Ga (2 at 2.52, 4 at 2.77 and 4 at 2.98 Å)", "Ga2": "6 Ga at 2.56 to 2.98 Å, 2 Zn at 2.70 Å and 2 Sn at 3.31 Å", "Ga3": "8 Ga at 2.70 to 2.98 Å and 2 Zn at 3.24 Å", "Sn": "4 Zn at 3.20 Å and 8 Ga at 3.31 Å"}, "lowest_mixture_of_other_formulas": [{"formula": "Ga", "share_of_atoms": 0.769}, {"formula": "Zn", "share_of_atoms": 0.154}, {"formula": "Sn", "share_of_atoms": 0.077}], "energy_above_that_mixture_meV_per_atom": 165}, "notes_on_the_results": {"notes": ["DFT reaches this structure both by itself and after a learned potential has taken the relaxation's first steps. No distortion of lower symmetry was looked for, except any that an order of spins or orbitals brings, so the crystal may be unstable against one.", "The crystal's relaxation moved far from the starting structure.", "No moments survive from a start with parallel spins."]}, "run_times": {"relaxation_and_ground_state": ["The learned potential PET-MAD, first guess at the structure, which DFT may not use (13 atoms): 29 s on 4 vCPUs (AMD EPYC).", "r²SCAN single point, 3 runs (13 atoms): from 15 s (160 k-points, light settings) to 19 s (48 k-points, spin-polarised) on 4 vCPUs (Intel Xeon), summing to 50 s.", "r²SCAN single point (13 atoms, 160 k-points, spin-polarised, light settings): 20 s on 16 vCPUs (Intel Xeon).", "r²SCAN relaxation, 4 runs (13 atoms): from 10 s (192 k-points, 7 steps) to 51 s (160 k-points, 16 steps) on 16 vCPUs, summing to 1.8 min.", "r²SCAN relaxation (13 atoms, 60 k-points, 8 steps): 31 s on 4 vCPUs (Intel Xeon).", "r²SCAN single point with band energies (13 atoms, 192 k-points, bands at 186 k-points): 8 s on 16 vCPUs (AMD EPYC).", "r²SCAN single point with density of states (13 atoms, 81 k-points, 648-point k-mesh for the density of states): 8 s on 16 vCPUs (AMD EPYC).", "r²SCAN+SOC single point with density of states (13 atoms, 81 k-points, 648-point k-mesh for the density of states): 40 s on 16 vCPUs (Intel Xeon).", "Together these used 57 vCPU-minutes."]}}